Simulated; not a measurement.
{"conductor": "Ru (hcp)", "grain_boundary": "asymmetric 22° boundary (10 -9 -1 7)/(5 -11 6 7)", "guest": "C", "series": ["C at the asymmetric 22° boundary (10 -9 -1 7)/(5 -11 6 7) of Ru (hcp)", "3.37 guests per nm² at the asymmetric 22° boundary (10 -9 -1 7)/(5 -11 6 7) of Ru (hcp)"], "method_of_the_energies": "Plane-wave PAW DFT in our DFT code, at 0 K, without vibrations or spin–orbit coupling. The periodic cell has 278 atoms, and two boundaries about 16 Å apart, which an inversion makes alike. r²SCAN relaxed its atoms (to 0.015 eV/Å, on a coarser mesh, and without the program's test for saddles) and its third vector. The energies are single points on a mesh of 18 k-points in the whole zone, in a single layer along the normal, with a Gaussian smearing of 0.15 eV extrapolated to none, and with the search for lower electronic states on. Those in PBEsol and RPBE are on r²SCAN's structures, scaled evenly to each method's own bulk volume. The plane waves fade out smoothly around 540 eV in r²SCAN, 510 eV in PBEsol and 510 eV in RPBE. The segregation energy is the mean cost of moving a guest to the boundary from the perfect crystal, so a negative one favours the boundary. In the perfect crystal the guest has the lowest of 3 forms that r²SCAN relaxed, in holes that a learned potential proposed or in an atom's place. That cell is fixed, and has 144 sites and 66 k-points. Any of the host's atoms that are gained or lost count at the bulk's energy. The clean boundary has the same cutoffs and k-points.", "method_of_the_resistance": "Landauer transmission at zero bias between two semi-infinite perfect crystals, from plane-wave PAW DFT in our DFT code, in r²SCAN, PBEsol and LAK (the meta-GGA of Lebeda, Aschebrock and Kümmel), all on one structure. The junction's potential comes from a slab of 403 atoms, with about 15 Å or more of each crystal, k-points that span 38 Å or more, a Gaussian smearing of 0.1 eV and no search for lower electronic states. Each crystal's potential comes from a bulk run of its own. The plane waves fade out smoothly around 540 eV in r²SCAN, 510 eV in PBEsol and 570 eV in LAK. The conductance per area, G, is averaged over the electrons' energies at 300 K, with the atoms at rest, and is summed over 50 inequivalent k-points in r²SCAN, on a fixed mesh of 12×8. With G₁ and G₂ the perfect crystals' ballistic conductances, the specific resistance is 1/G − (1/G₁ + 1/G₂)/2, a formula that takes the arriving electrons' directions to be randomised. 1 fΩ m² is 10⁻¹⁵ Ω m². The junction is one boundary of the periodic cell, cut midway to the next on each side, and not relaxed again. The program's second, refined self-consistent run was left out.", "structure_found_by": "The clean boundary is the lowest that r²SCAN relaxed after a search on learned potentials. Each of its repeats was given 4 guests. 2 independent searches, and one more from their best, made 5,620 trials on the learned NEP89 and PET-MAD-XS, many with annealing, that varied the guests' places and the host's atoms. The learned PET-MAD ranked the best, and another learned potential annealed the lowest again. r²SCAN relaxed 10 candidates, and this is the lowest that ended soundly, as the relaxation's mesh ranked them. No larger repeat was tried, and the search kept the boundary to a layer about 10 Å thick. The host could rebuild, so the added resistance includes any change of the host's own form, and the segregation energy any gain that the clean boundary's search had missed.", "tests": "For three lone O and C atoms at such boundaries in Ru and Cu, finer meshes at the boundary changed the segregation energy by at most 0.025 eV (2.5%). A finer sum over k-points, with 15 Å of each crystal in place of 11, changed the added resistance by at most 3% of itself. Thicker grains weren't tested with a guest. Without one, grains about 1.7 times as thick changed the resistance by 7% in MoSi2, by 4% in Cu and by under 2% in seven other conductors. On 15 ordered grain boundaries in 11 conductors, 25 Å of each crystal in the slab changed the resistance by at most 0.5%. As a second code, SIESTA with TBtrans repeated 21 of our smaller general boundaries and faults in PBEsol, on the same structures and by the same formula. Of those, 9 had guests, and all were drawn at random. Our DFT code's whole resistance differed from SIESTA's by a median 0.9%, and by at most 19%.", "lab_check": "We found no usable measurement of what a known amount of an impurity adds to a boundary's resistance. On elemental metals' clean boundaries this method missed its lab check, as in earlier studies, since real polycrystals resisted up to several times as much. These energies haven't been compared with measurements.", "geometry": {"chosen": "At random, from the boundaries with unlike planes on the two sides that fit a small periodic cell, are turned by over 15° and lie over 10° from a symmetric one. It stands for a general boundary, but isn't a draw from a real film's.", "lower grain": {"plane": "(10 -9 -1 7)", "along_x": "[-1 -4 5 -3]"}, "upper grain": {"plane": "(5 -11 6 7)", "along_x": "[-4 -1 5 -3]"}, "disorientation_deg": 22, "that_smallest_equivalent_rotation's_axis_from_the_boundary's_normal_deg": 68, "largest_strain_of_either_grain_in_the_plane_percent": 0.0, "r²SCAN_lattice_constants_A": [2.704, 2.704, 4.262]}, "guests_per_nm2": 3.37, "segregation_energy_eV": {"r²SCAN": -1.61, "PBEsol": -1.67, "RPBE": -1.4}, "resistance": {"r²SCAN": {"specific_resistance_fOhm_m2": 0.651, "conductance_per_fOhm_m2": 0.7812, "perfect_crystal's_ballistic_conductance_per_fOhm_m2": {"lower grain": 1.57, "upper grain": 1.61}, "percent_of_channels_reflected": {"lower grain": 50.3, "upper grain": 51.4}, "percent_that_must_reflect_for_want_of_a_channel_at_the_same_wavevector_of_this_cell": {"lower grain": 2.0, "upper grain": 4.0}, "change_in_the_resistance_on_every_other_k_point_percent": -0.4}, "PBEsol": {"specific_resistance_fOhm_m2": 0.656, "conductance_per_fOhm_m2": 0.7758, "perfect_crystal's_ballistic_conductance_per_fOhm_m2": {"lower grain": 1.56, "upper grain": 1.6}, "percent_of_channels_reflected": {"lower grain": 50.3, "upper grain": 51.5}, "percent_that_must_reflect_for_want_of_a_channel_at_the_same_wavevector_of_this_cell": {"lower grain": 2.0, "upper grain": 5.0}, "change_in_the_resistance_on_every_other_k_point_percent": -0.2}, "LAK": {"specific_resistance_fOhm_m2": 0.651, "conductance_per_fOhm_m2": 0.7817, "perfect_crystal's_ballistic_conductance_per_fOhm_m2": {"lower grain": 1.57, "upper grain": 1.61}, "percent_of_channels_reflected": {"lower grain": 50.3, "upper grain": 51.5}, "percent_that_must_reflect_for_want_of_a_channel_at_the_same_wavevector_of_this_cell": {"lower grain": 2.0, "upper grain": 4.0}, "change_in_the_resistance_on_every_other_k_point_percent": -0.3}}, "its_range_across_methods_as_percent_of_their_mean": 0.8, "resistivity_that_one_such_boundary_across_a_line_every_10_nm_would_add_uOhm_cm": {"r²SCAN": 6.51, "PBEsol": 6.56, "LAK": 6.51}, "the_clean_boundary": {"r²SCAN_energy_J_m2": 2.03, "specific_resistance_fOhm_m2": {"r²SCAN": 0.662, "PBEsol": 0.668, "LAK": 0.664}}, "added_resistance": {"fOhm_m2": {"r²SCAN": -0.011, "PBEsol": -0.011, "LAK": -0.013}, "as_percent_of_the_clean": {"r²SCAN": -1.7, "PBEsol": -1.7, "LAK": -1.9}, "agreement": "Every method has the resistance fall.", "fOhm_m2_on_every_other_k_point": {"r²SCAN": -0.011, "PBEsol": -0.01, "LAK": -0.014}}, "the_boundary": {"about": "In r²SCAN, against the perfect crystal with as many atoms. An atom is disturbed if its dozen or so nearest neighbours lie, as a root mean square, over 0.26 Å from their places on either side. Those counts, the distances and the holes are of the host's atoms alone. A guest's neighbours reach to 1.25 times its shortest bond to another element, allowing for the atoms' sizes.", "guests": [{"height_over_the_boundary's_plane_A": -0.7, "neighbours_A": [["Ru", 2.04], ["Ru", 2.05], ["Ru", 2.09], ["Ru", 2.16], ["Ru", 2.22], ["Ru", 2.43]], "Voronoi_volume_A3": 10.0, "Bader_charge_e": -0.8}, {"height_over_the_boundary's_plane_A": 0.2, "neighbours_A": [["Ru", 1.98], ["Ru", 2.02], ["Ru", 2.08], ["Ru", 2.09], ["Ru", 2.15]], "Voronoi_volume_A3": 10.3, "Bader_charge_e": -0.82}, {"height_over_the_boundary's_plane_A": 0.5, "neighbours_A": [["Ru", 2.04], ["Ru", 2.04], ["Ru", 2.08], ["Ru", 2.11], ["Ru", 2.14]], "Voronoi_volume_A3": 10.1, "Bader_charge_e": -0.77}, {"height_over_the_boundary's_plane_A": 0.7, "neighbours_A": [["Ru", 2.03], ["Ru", 2.05], ["Ru", 2.08], ["Ru", 2.18], ["Ru", 2.29], ["Ru", 2.38]], "Voronoi_volume_A3": 10.0, "Bader_charge_e": -0.8}], "the_guest_in_the_bulk": {"sort": "an added atom", "neighbours_A": [["Ru", 2.0], ["Ru", 2.0], ["Ru", 2.0], ["Ru", 2.0], ["Ru", 2.0], ["Ru", 2.0]], "Voronoi_volume_A3": 8.0, "Bader_charge_e": -0.9}, "with_the_guests": {"repeat's_area_A2": 118.5, "excess_volume_A3_per_A2": 0.37, "disturbed_atoms_per_nm2": 32.9, "thickness_of_their_layer_A": 5.2, "change_in_pairs_within_3.24_A_per_nm2": {"Ru–Ru": -17.7}, "shortest_distances_A": {"Ru–Ru": {"here": 2.43, "in_the_bulk": 2.64}}, "roomiest_hole's_distance_to_its_atoms_A": {"here": 2.1, "in_the_bulk": 1.89}}, "clean": {"repeat's_area_A2": 118.5, "excess_volume_A3_per_A2": 0.27, "disturbed_atoms_per_nm2": 32.1, "thickness_of_their_layer_A": 5.0, "change_in_pairs_within_3.24_A_per_nm2": {"Ru–Ru": -13.5}, "shortest_distances_A": {"Ru–Ru": {"here": 2.38, "in_the_bulk": 2.64}}, "roomiest_hole's_distance_to_its_atoms_A": {"here": 2.12, "in_the_bulk": 1.89}}}, "structure": {"repeat_in_the_plane_A": [[8.3278, 0.0, 0.0], [3.4715, 14.2352, 0.0]], "lower_crystal": {"fills_the_heights_below_A": 0.0, "vectors_A": [[-8.3278, 0.0, 0.0], [-3.4715, -14.2352, 0.0], [-2.1951, 1.5626, 0.2277]], "atoms_A": [["Ru", 7.104, 7.653, -0.095], ["Ru", 6.452, 6.411, 2.144]]}, "atoms_between_A": [["Ru", 4.685, 6.591, 0.113], ["Ru", 4.904, 9.231, 0.154], ["Ru", 2.5, 8.151, 0.321], ["Ru", 2.719, 10.793, 0.374], ["Ru", 8.655, 9.705, 0.527], ["Ru", 8.861, 12.341, 0.566], ["Ru", 6.451, 11.274, 0.783], ["Ru", 6.647, 13.905, 0.819], ["Ru", 4.231, 12.846, 1.028], ["Ru", 0.978, 1.237, 1.059], ["Ru", 6.918, 0.149, 1.232], ["Ru", 7.131, 2.788, 1.276], ["Ru", 4.716, 1.725, 1.456], ["Ru", 4.907, 4.346, 1.463], ["Ru", 2.494, 3.29, 1.712], ["Ru", 2.722, 5.932, 1.765], ["Ru", 8.853, 7.49, 1.934], ["Ru", 8.654, 4.851, 1.938], ["Ru", 6.446, 6.4, 2.088], ["Ru", 6.693, 9.027, 2.145], ["Ru", 4.265, 7.981, 2.382], ["Ru", 4.454, 10.631, 2.423], ["Ru", 10.364, 9.553, 2.643], ["Ru", 10.624, 12.188, 2.706], ["Ru", 8.239, 11.073, 2.769], ["Ru", 8.428, 13.743, 2.802], ["Ru", 5.992, 12.677, 3.058], ["Ru", 2.735, 1.053, 3.114], ["Ru", 0.351, -0.013, 3.375], ["Ru", 8.884, 2.606, 3.415], ["Ru", 6.656, 4.204, 3.458], ["Ru", 6.468, 1.548, 3.542], ["Ru", 4.263, 3.098, 3.686], ["Ru", 4.511, 5.704, 3.736], ["Ru", 2.256, 7.332, 4.006], ["Ru", 2.102, 4.672, 4.018], ["Ru", 8.17, 6.253, 4.164], ["Ru", 6.003, 7.741, 4.304], ["Ru", 6.247, 10.408, 4.31], ["Ru", 8.43, 8.891, 4.396], ["Ru", 3.785, 9.395, 4.65], ["Ru", 4.077, 11.999, 4.788], ["Ru", 7.845, 12.431, 4.869], ["Ru", 10.175, 13.59, 5.078], ["Ru", 4.507, 0.852, 5.114], ["Ru", 10.026, 10.962, 5.117], ["Ru", 5.651, 13.995, 5.345], ["Ru", 2.294, 2.379, 5.419], ["Ru", 8.345, 4.076, 5.532], ["Ru", 6.022, 3.041, 5.666], ["Ru", 3.986, 7.079, 5.897], ["Ru", 3.877, 4.41, 5.94], ["Ru", 8.241, 1.386, 5.966], ["C", 7.547, 9.805, 6.002], ["Ru", 6.28, 5.719, 6.106], ["Ru", 9.746, 6.305, 6.249], ["Ru", 5.621, 9.094, 6.403], ["Ru", 10.319, 8.833, 6.533], ["Ru", 6.143, 11.689, 6.616], ["C", 10.812, 13.918, 6.924], ["Ru", 3.692, 10.727, 7.082], ["Ru", 7.892, 7.973, 7.093], ["Ru", 8.193, 13.335, 7.102], ["C", 1.407, 1.925, 7.245], ["C", 5.851, 7.262, 7.359], ["Ru", 1.69, 4.045, 7.375], ["Ru", 4.326, 13.283, 7.468], ["Ru", 5.312, 1.594, 7.496], ["Ru", 8.427, 10.677, 7.617], ["Ru", 7.382, 3.236, 7.888], ["Ru", 3.476, 5.738, 7.975], ["Ru", 2.898, 0.747, 7.977], ["Ru", 4.011, 8.311, 8.235], ["Ru", 8.087, 5.661, 8.281], ["Ru", 10.316, 12.436, 8.314], ["Ru", 3.716, 3.215, 8.591], ["Ru", 7.488, 0.766, 8.688], ["Ru", 5.999, 10.04, 8.689], ["Ru", 9.933, 7.437, 8.753], ["Ru", 5.694, 4.905, 8.969], ["Ru", 6.676, 12.511, 9.037], ["Ru", 10.576, 9.961, 9.164], ["Ru", 1.222, 2.402, 9.289], ["Ru", 6.268, 7.46, 9.36], ["Ru", 8.626, 14.182, 9.57], ["Ru", 4.241, 11.658, 9.67], ["Ru", 1.857, 4.988, 9.78], ["Ru", 8.199, 9.172, 9.884], ["Ru", 5.842, 2.472, 9.959], ["Ru", 4.896, 14.169, 10.086], ["Ru", 3.853, 6.674, 10.28], ["Ru", 8.819, 11.683, 10.354], ["Ru", 7.798, 4.132, 10.421], ["Ru", 4.489, 9.19, 10.635], ["Ru", 3.41, 1.621, 10.638], ["Ru", 8.429, 6.679, 10.79], ["Ru", 10.808, 13.364, 10.81], ["Ru", 4.074, 4.148, 11.044], ["Ru", 6.45, 10.89, 11.123], ["Ru", 8.012, 1.656, 11.293], ["Ru", 2.073, 8.361, 11.306], ["Ru", 6.037, 5.867, 11.502], ["Ru", 7.087, 13.411, 11.527], ["Ru", 2.717, 10.89, 11.694], ["Ru", 1.664, 3.354, 11.795], ["Ru", 6.672, 8.388, 11.956], ["Ru", 5.605, 0.852, 12.028], ["Ru", 4.678, 12.581, 12.205], ["Ru", 2.306, 5.894, 12.23], ["Ru", 8.637, 10.063, 12.417], ["Ru", 6.258, 3.382, 12.434], ["Ru", 1.865, 0.856, 12.639], ["Ru", 4.275, 7.588, 12.716], ["Ru", 9.297, 12.591, 12.851], ["Ru", 8.224, 5.072, 12.914], ["Ru", 4.912, 10.116, 13.113], ["Ru", 3.847, 2.558, 13.137], ["Ru", 8.869, 7.598, 13.319], ["Ru", 7.795, 0.053, 13.365], ["Ru", 4.502, 5.09, 13.557], ["Ru", 6.885, 11.794, 13.601], ["Ru", 8.444, 2.584, 13.782], ["Ru", 2.508, 9.289, 13.813], ["Ru", 4.071, 0.083, 14.028], ["Ru", 6.471, 6.779, 14.042], ["Ru", 3.162, 11.812, 14.229], ["Ru", 2.089, 4.273, 14.279], ["Ru", 7.113, 9.307, 14.447], ["Ru", 6.041, 1.77, 14.512], ["Ru", 2.736, 6.807, 14.7], ["Ru", 5.133, 13.5, 14.732], ["Ru", 6.692, 4.3, 14.929], ["Ru", 9.081, 11.002, 14.951], ["Ru", 2.316, 1.792, 15.149], ["Ru", 4.704, 8.495, 15.193], ["Ru", 9.731, 13.526, 15.372], ["Ru", 8.659, 5.99, 15.417], ["Ru", 5.361, 11.024, 15.613], ["Ru", 4.285, 3.483, 15.647]], "upper_crystal": {"fills_the_heights_above_A": 15.737, "vectors_A": [[-8.3278, 0.0, 0.0], [-3.4715, -14.2352, 0.0], [-4.3766, -2.5046, 0.2277]], "atoms_A": [["Ru", 10.84, 9.287, 13.821], ["Ru", 9.311, 8.516, 15.832]]}}, "run_times": ["search for the boundary's low forms, on the learned potentials NEP89, PET-MAD-XS and PET-MAD, 3 runs: 4,341 to 4,411 s each on 32 vCPUs (AMD EPYC, Intel Xeon).", "anneals by molecular dynamics, and relaxations with a learned potential, and not DFT (278 atoms): 392 s on one shared H100.", "r²SCAN relaxation of a form of the boundary, in our DFT code, 10 runs (278 atoms): 276 to 802 s each on 32 vCPUs (AMD EPYC, AMD EPYC 9755, Intel Xeon).", "r²SCAN single points of the grains' perfect crystals, in our DFT code, 2 runs (2 atoms): 7 to 12 s each on one H200.", "r²SCAN relaxation of the clean boundary, in our DFT code (270 atoms): 11 s on one H200.", "relaxations of the guest in the perfect crystal's holes, on the learned potential PET-MAD (145 atoms): 63 s on 16 vCPUs (Intel Xeon).", "r²SCAN relaxation of the guest in the perfect crystal, in our DFT code, 3 runs (144 to 145 atoms): 190 to 307 s each on 16 vCPUs (AMD EPYC).", "r²SCAN single point of the perfect supercell, in our DFT code (144 atoms): 56 s on 16 vCPUs (AMD EPYC).", "r²SCAN single point of the guest in the perfect crystal, in our DFT code (145 atoms): 96 s on one H200.", "r²SCAN single point of the perfect supercell, in our DFT code (144 atoms): 72 s on one H200.", "PBEsol relaxation of the bulk, in our DFT code (2 atoms): 8 s on 16 vCPUs (AMD EPYC).", "PBEsol single point of the guest in the perfect crystal, in our DFT code (145 atoms): 54 s on one H200.", "PBEsol single point of the perfect supercell, in our DFT code (144 atoms): 40 s on one H200.", "RPBE relaxation of the bulk, in our DFT code (2 atoms): 9 s on 16 vCPUs (AMD EPYC).", "RPBE single point of the guest in the perfect crystal, in our DFT code (145 atoms): 67 s on one H200.", "RPBE single point of the perfect supercell, in our DFT code (144 atoms): 44 s on one H200.", "r²SCAN single point of the bicrystal with its guests, in our DFT code (278 atoms): 177 s on one H100.", "PBEsol single point of the bicrystal with its guests, in our DFT code (278 atoms): 88 s on one H100.", "PBEsol single points of the grains' perfect crystals, in our DFT code (2 atoms): 11 s on one H200.", "RPBE single point of the bicrystal with its guests, in our DFT code (278 atoms): 99 s on one H100.", "RPBE single points of the grains' perfect crystals, in our DFT code (2 atoms): 26 s on one H200.", "r²SCAN single point of the bicrystal, in our DFT code (270 atoms): 165 s on one H200.", "PBEsol single point of the bicrystal, in our DFT code (270 atoms): 92 s on one H200.", "RPBE single point of the bicrystal, in our DFT code (270 atoms): 92 s on one H200.", "r²SCAN transmission in our DFT code (403 atoms): 826 s on one H100.", "PBEsol transmission in our DFT code (403 atoms): 473 s on one H100.", "LAK transmission in our DFT code (403 atoms): 854 s on one H100.", "r²SCAN transmission in our DFT code (399 atoms): 454 s on one H200.", "PBEsol transmission in our DFT code (399 atoms): 405 s on one H200.", "LAK transmission in our DFT code (399 atoms): 567 s on one H200.", "r²SCAN relaxation of the boundary with its guests taken out again, in our DFT code (270 atoms): 459 s on 32 vCPUs (AMD EPYC)."]}